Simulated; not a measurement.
{"material": "P-3m1 Mg(OH)₂(0001) on P6₃/mmc Co(0001)", "what": "A dielectric film's permittivity, and the inverse capacitance of its ideal interface, calculated in r²SCAN+rVV10", "check_against_measurements": "The interface capacitance from this method failed its check against measurements, so it is only an ideal, abrupt interface's and shouldn't be taken for a real device's. On six measured capacitors it did worse than guessing, being about 60 m²/F too low for two of amorphous Al₂O₃, for which sapphire stood in, and from 7 too low to 9 too high for the others. The permittivities were far better than guessing, but also missed the bars that were set beforehand: the static one through a few crystals with soft modes, and the electronic one narrowly.", "cell": {"method": "Both lattices are from r²SCAN+rVV10 in VASP, and the electrode is strained to fit the film. This is the pair's smallest fit, whose faces needn't be those that would grow. The learned potential PET-MAD, with D3's dispersion, relaxed 32 placings and chose the endings and how the two lie. The potential has no spin, so it held the electrode rigid, with stand-ins for any Fe or Co. r²SCAN+rVV10 in our DFT code then relaxed the stack to 0.01 eV/Å, within any symmetry that it nearly had, and with the electrode's last 3 Å held where that potential left it. In DFT the electrode started as a ferromagnet. It wasn't searched for unstable modes, and nothing tests whether the two would react.", "film": {"bulk_lattice_lengths_A": [3.12, 3.12, 4.574], "atoms": 100, "thickness_between_outer_atoms_A": 22.4, "plane_at_the_interface_before_relaxing": "4 H"}, "electrode": {"bulk_lattice_lengths_A": [2.466, 2.466, 4.003], "atoms": 42, "thickness_between_outer_atoms_A": 10.3, "plane_at_the_interface_before_relaxing": "7 Co", "strain_in_the_plane": "−4.4% and −4.4%"}, "shortest_distance_across": "2.45 Å, from the electrode's Co to the film's H"}, "definitions": "The permittivity is along the film's normal. For a film of thickness t, 1/C per area is t/(ε ε₀) plus this one interface's inverse capacitance, and a capacitor's other interface adds its own. t counts from where the film would begin if all its atoms had the density of its middle, and each Å by which that plane is moved into the film adds 11.29/ε m²/F. A negative value only means that the film acts thinner than t. The added oxide thickness is the same quantity in Å of SiO₂. The electrode's imperfect screening is included. A small part of that, the Fermi level's rise within its bands, was worked out from its levels outside the program. Here t counts from 1.97 Å above the electrode's highest atom. Our DFT code's own output counts t from the input's dielectric_boundary, midway between the two sides, and lacks that small part, so it prints another value.", "with_relaxed_ions": {"method": "r²SCAN+rVV10, on 5×5 k-points with 0.15 eV of Gaussian smearing. A charged sheet over the film draws in 3×10¹² electrons per cm², and the values come from a straight line through the potential's change in the film. The ions relax in its field, at 0 K, with the film free along its normal and in shear but clamped in its plane. Constant forces cancel those that the first relaxation left.", "program": "Our DFT code (PAW, 500 eV)", "known_error": "The permittivity was a median of 4% from measurements at room temperature, on 39 crystals, but four of the five measured above 30 came out 18 to 110% too high. The inverse capacitance failed its check, and in trials on about 40 stacks a thicker film, a tighter relaxation or an electrode's finer k-mesh moved it by up to 0.8 m²/F, but for one that then fell into another structure.", "moment_of_the_cell_bohr_magnetons": 73.7, "errors_from_the_lines_bend_and_any_leak_alone": {"permittivity": 0.004, "inverse_capacitance_m2_per_F": 0.03}, "static_permittivity": 4.05, "inverse_interface_capacitance_m2_per_F": -0.7, "added_oxide_thickness_A": -0.2}, "with_frozen_ions": {"method": "r²SCAN+rVV10, on 5×5 k-points with 0.15 eV of Gaussian smearing. A charged sheet over the film draws in 3×10¹² electrons per cm², and the values come from a straight line through the potential's change in the film. The ions are frozen.", "program": "Our DFT code (PAW, 500 eV)", "known_error": "The permittivity was 5% too high on average, against 36 measured crystals. This inverse capacitance wasn't compared with measurements. A k-mesh twice as fine moved it by up to 0.3 m²/F on ten electrodes. VASP repeated it within 0.5 on five of the six stacks that had a value in both codes.", "moment_of_the_cell_bohr_magnetons": 73.7, "errors_from_the_lines_bend_and_any_leak_alone": {"permittivity": 0.001, "inverse_capacitance_m2_per_F": 0.03}, "electronic_permittivity": 2.56, "inverse_interface_capacitance_m2_per_F": 0.7, "added_oxide_thickness_A": 0.2}, "bulk_crystal": {"method": "The dielectric response of the film's bulk crystal in r²SCAN+rVV10, along the film's normal, at 0 K and in a fixed cell", "program": "our DFT code", "known_error": "Against measurements, the electronic value was 5% too high on average (41 crystals). The static one was a median of 5% off (43), but up to 60% too high where a mode is soft, and over three times too high in rutile.", "pressure_at_this_lattice_GPa": 1.1, "static_permittivity": 4.1, "electronic_permittivity": 2.56}, "structure": {"about": "As relaxed above. The first 100 atoms are the film's.", "cell_in_the_plane_A": [[6.239, 0.0], [-3.12, 5.404]], "symbols": "H O Mg O H H O Mg O H H O Mg O H H O Mg O H H O Mg O H H O Mg O H H O Mg O H H O Mg O H H O Mg O H H O Mg O H H O Mg O H H O Mg O H H O Mg O H H O Mg O H H O Mg O H H O Mg O H H O Mg O H H O Mg O H H O Mg O H H O Mg O H Co Co Co Co Co Co Co Co Co Co Co Co Co Co Co Co Co Co Co Co Co Co Co Co Co Co Co Co Co Co Co Co Co Co Co Co Co Co Co Co Co Co", "positions_A": "1.56 0.90 41.05; 1.56 0.90 40.10; -3.12 5.41 39.07; 0.00 1.81 38.03; 0.00 1.81 37.06; 1.56 0.90 36.44; 1.56 0.90 35.48; 0.00 0.00 34.44; 0.00 1.81 33.40; 0.00 1.81 32.44; 1.56 0.90 31.82; 1.56 0.90 30.86; 0.00 0.00 29.82; 0.00 1.81 28.78; 0.00 1.81 27.82; 1.56 0.91 27.21; 1.56 0.90 26.25; 0.00 0.00 25.21; 0.00 1.81 24.17; 0.00 1.81 23.21; 1.55 0.92 22.59; 1.56 0.91 21.63; -3.12 5.41 20.60; -0.01 1.80 19.56; -0.10 1.83 18.61; 0.00 3.61 41.05; 0.00 3.61 40.10; -1.56 2.71 39.07; -1.56 4.51 38.03; -1.56 4.51 37.06; 0.00 3.61 36.44; 0.00 3.61 35.48; -1.56 2.71 34.44; -1.56 4.51 33.40; -1.56 4.51 32.44; 0.00 3.61 31.82; 0.00 3.61 30.86; -1.56 2.71 29.82; -1.56 4.51 28.78; -1.56 4.51 27.82; 0.01 3.61 27.21; 0.00 3.61 26.25; -1.56 2.71 25.21; -1.56 4.51 24.17; -1.56 4.51 23.21; 0.02 3.61 22.59; 0.01 3.61 21.63; 4.68 2.71 20.60; -1.56 4.51 19.57; -1.56 4.51 18.61; 4.68 0.90 41.05; 4.68 0.90 40.10; 0.00 5.41 39.07; 3.12 1.81 38.03; 3.12 1.81 37.06; 4.68 0.90 36.44; 4.68 0.90 35.48; 3.12 0.00 34.44; 3.12 1.81 33.40; 3.12 1.81 32.44; 4.68 0.90 31.82; 4.68 0.90 30.86; 3.12 0.00 29.82; 3.12 1.81 28.78; 3.12 1.80 27.82; 4.68 0.90 27.21; 4.68 0.90 26.25; 3.12 0.00 25.21; 3.12 1.81 24.17; 3.12 1.80 23.21; 4.68 0.90 22.61; 4.68 0.90 21.65; 0.00 5.41 20.60; 3.13 1.80 19.56; 3.16 1.70 18.61; 3.12 3.61 41.05; 3.12 3.61 40.10; 1.56 2.71 39.07; 1.56 4.51 38.03; 1.56 4.51 37.06; 3.12 3.61 36.44; 3.12 3.61 35.48; 1.56 2.71 34.44; 1.56 4.51 33.40; 1.56 4.51 32.44; 3.12 3.61 31.82; 3.12 3.61 30.86; 1.56 2.71 29.82; 1.56 4.51 28.78; 1.56 4.51 27.82; 3.12 3.60 27.21; 3.12 3.61 26.25; 1.56 2.71 25.21; 1.56 4.51 24.17; 1.57 4.51 23.21; 3.11 3.59 22.59; 3.12 3.60 21.63; 1.56 2.71 20.56; 1.57 4.52 19.56; 1.63 4.59 18.61; 3.35 1.16 6.00; 2.90 2.45 8.10; 3.35 1.16 10.18; 2.90 2.45 12.21; 3.35 1.16 14.31; 2.90 2.45 16.29; 1.56 2.71 6.00; 1.12 3.99 8.10; 1.56 2.71 10.18; 1.12 3.99 12.21; 1.56 2.71 14.30; 1.11 3.99 16.29; 1.12 0.39 6.00; 0.67 1.68 8.10; 1.12 0.39 10.18; 0.67 1.68 12.21; 1.12 0.39 14.31; 0.68 1.68 16.29; -0.22 4.25 6.00; 2.46 0.13 8.10; -0.22 4.25 10.18; 2.45 0.13 12.21; -0.22 4.25 14.31; 2.46 0.13 16.30; -0.66 1.93 6.00; -1.11 3.22 8.10; -0.66 1.93 10.18; -1.11 3.22 12.21; -0.67 1.93 14.31; -1.11 3.22 16.30; 2.01 5.02 6.00; 4.68 0.90 8.10; 2.01 5.02 10.18; 4.68 0.90 12.21; 2.01 5.02 14.31; 4.68 0.90 16.31; 3.79 3.48 6.00; 3.35 4.76 8.10; 3.79 3.48 10.18; 3.35 4.76 12.21; 3.79 3.48 14.31; 3.35 4.77 16.30"}, "run_times": ["structure search with the learned potential PET-MAD and D3 (142 atoms): 258 s on 16 vCPUs (Intel Xeon).", "r²SCAN+rVV10 relaxation of the stack in our DFT code (142 atoms): 598 s on 16 vCPUs (AMD EPYC).", "r²SCAN+rVV10 gating of the stack with frozen ions in our DFT code (142 atoms): 727 s on 16 vCPUs (AMD EPYC).", "r²SCAN+rVV10 gating of the stack with relaxed ions in our DFT code (142 atoms): 1,506 s on 32 vCPUs (AMD EPYC).", "r²SCAN+rVV10 dielectric response of the bulk crystal in our DFT code (5 atoms): 28 s on 16 vCPUs (AMD EPYC)."]}